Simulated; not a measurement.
{"material": "amorphous Al₅₃Hf₄₇ oxynitride with 42% N", "nominal_atomic_percent": {"Al": 21.78, "Hf": 19.31, "N": 24.74, "O": 34.17}, "how_its_cells_were_made": "The learned potential PET-MAD-S 1.6 cooled 6 melts of about 101 atoms (starting temperature 4100 to 4400 K) at 90 to 97 K/ps, with its pressure corrected to DFT's, to 45% of their starting temperature, and then to 300 K in a few ps. VASP, in r²SCAN+rVV10 without spin, then relaxed each glass's atoms and volume at 0 K. Springs kept the hot anions from pairing. So fast a quench leaves more disorder than a real glass has, and the composition may really crystallise or unmix.", "cell": "Number 4 of 6. One cell's values scatter about the glass's.", "atoms_in_the_cell": {"Al": 23, "Hf": 19, "N": 25, "O": 35}, "structure": {"method": "A learned potential's quench, last relaxed in r²SCAN+rVV10 by our DFT code.", "cubic_cell_side_angstrom": 10.603, "positions_angstrom": {"Al": [[2.37, 6.02, 2.05], [9.63, 3.53, 1.02], [6.95, 8.52, 7.98], [2.54, 10.51, 1.0], [10.1, 5.9, 1.8], [8.3, 10.35, 3.73], [6.05, 8.47, 5.35], [5.85, 1.72, 4.07], [4.72, 1.77, 0.51], [7.74, 0.14, 6.28], [0.66, 7.84, 5.73], [5.17, 6.89, 2.71], [5.19, 9.94, 2.07], [6.43, 4.64, 4.15], [4.49, 3.92, 1.92], [4.09, 3.35, 8.82], [0.14, 8.72, 2.69], [0.64, 8.47, 10.53], [0.19, 1.13, 2.15], [9.61, 9.22, 8.07], [7.28, 5.3, 1.35], [1.62, 0.19, 8.58], [9.21, 5.22, 6.33]], "Hf": [[6.22, 5.51, 6.79], [3.78, 8.17, 7.24], [2.56, 2.41, 3.85], [1.9, 2.89, 0.09], [9.38, 6.21, 9.18], [2.37, 5.84, 9.65], [0.92, 3.44, 7.16], [9.42, 0.93, 9.63], [7.25, 1.64, 1.54], [4.36, 8.17, 10.51], [3.17, 5.44, 4.86], [7.82, 8.63, 0.93], [0.57, 0.35, 5.56], [6.26, 0.14, 9.41], [2.87, 8.79, 4.16], [8.32, 7.34, 4.25], [4.28, 0.65, 6.44], [7.23, 3.77, 9.4], [9.33, 2.79, 4.11]], "N": [[2.97, 4.31, 3.01], [8.89, 8.87, 2.76], [4.7, 10.51, 0.33], [5.76, 8.23, 1.59], [0.75, 1.4, 7.42], [2.27, 3.93, 8.74], [8.94, 1.27, 2.66], [3.82, 7.06, 8.87], [7.71, 5.46, 5.22], [0.79, 7.15, 1.95], [4.99, 4.9, 5.32], [0.13, 9.9, 9.37], [0.58, 1.77, 3.95], [2.43, 7.26, 5.94], [5.82, 5.15, 2.41], [7.73, 9.16, 5.27], [0.85, 9.06, 4.32], [6.32, 2.05, 10.11], [3.45, 6.98, 3.37], [8.1, 10.38, 8.06], [7.93, 0.01, 0.3], [3.97, 3.39, 0.14], [10.51, 2.07, 0.5], [5.27, 2.19, 2.25], [5.86, 7.48, 6.9]], "O": [[3.49, 9.92, 2.59], [9.02, 0.81, 5.23], [6.26, 7.36, 4.03], [2.44, 8.91, 0.13], [9.4, 7.83, 0.03], [7.17, 2.97, 4.0], [7.84, 3.58, 1.02], [2.86, 9.91, 7.66], [4.23, 1.84, 7.97], [2.1, 3.75, 5.57], [1.62, 4.82, 0.75], [9.96, 6.69, 5.39], [6.51, 0.13, 3.1], [10.5, 5.26, 7.7], [5.47, 9.89, 7.7], [6.28, 0.97, 5.73], [5.54, 4.24, 8.3], [8.4, 6.34, 2.26], [4.5, 9.29, 5.32], [0.05, 9.18, 6.71], [8.04, 5.09, 7.83], [8.61, 7.75, 8.05], [4.3, 2.02, 4.82], [0.74, 10.07, 1.62], [0.78, 7.02, 9.43], [2.27, 1.62, 1.86], [9.85, 3.62, 5.87], [9.95, 4.21, 2.66], [2.54, 0.41, 5.22], [3.55, 6.46, 0.74], [6.45, 8.57, 9.7], [7.33, 5.7, 10.24], [2.3, 0.95, 10.04], [8.85, 2.75, 8.95], [9.79, 5.07, 0.22]]}}, "density": {"method": "The volume that VASP's r²SCAN+rVV10 gave after the learned potential's quench.", "known_error": "It was 4% from the measured density (root mean square) in 45 oxide glasses and dense films.", "g_per_cm3": 6.86}, "thermal_conductivity": {"method": "Calculated by the harmonic theory of Allen and Feldman, in r²SCAN+rVV10 without spin, by our plane-wave PAW DFT code. That relaxed the cell's atoms again at its volume, to 0.003 eV/Å, and found its force constants by perturbation theory, at 500 eV and Γ. They were interpolated to 4×4×4 wavevectors, with the long-ranged forces of the Born charges. A mode's diffusivity sums its couplings to the others by the heat flux, and we gave that sum's delta function a Gaussian's standard deviation of 1.3 meV, which is four spacings of the lower half of the modes. The modes have Bose–Einstein statistics, and the structure is frozen at every temperature. Anharmonicity, the long free paths of sound waves, any electrons' heat and a film's interfaces are left out.", "known_error": "It usually reads low, and it failed its check on films. For about 55 bulk oxide glasses at room temperature, it gave a median 0.8 of the measured value, and 0.65 to 1.1 for eight in ten. About a quarter of those were measured as diffusivities, which we multiplied by our own heat capacities. For 19 oxide and nitride films the median was 0.8 too, but that range was 0.5 to 1.6, and it predicted the changes between one laboratory's films no better than assuming none. In–Zn and In–Ga–Zn oxides read 0.45 to 0.75, and no oxide of Hf or Zr could be checked. Other temperatures are nearly unchecked, and the cold values can be much lower still, as Si₃N₄'s was at 100 K.", "at_300_k_w_per_m_k": 0.851, "along_x_y_and_z_at_300_k_w_per_m_k": [0.86, 0.901, 0.792], "by_temperature_w_per_m_k": {"100 K": 0.358, "150 K": 0.528, "200 K": 0.666, "250 K": 0.772, "300 K": 0.851, "400 K": 0.954, "500 K": 1.01, "600 K": 1.05}}, "dielectric_response": {"method": "Perturbation theory in r²SCAN+rVV10 by our DFT code, on a shifted 2×2×2 mesh, with the ions' part from the harmonic modes at Γ. One soft mode can dominate that part in a cell.", "known_error": "These weren't themselves checked against measurements. In 356 oxide cells both constants were a median 2% above those of a method in VASP, whose static constant erred by about 25% against measured oxides. That one was 1.6 to 1.8 times too high for five of nine films with much La or Zr, and only 0.4 to 0.6 of the four highest measured constants, those of Nb₂O₅, SrTa₂O₆, LaLuO₃ and a bismuth borate.", "electronic_dielectric_constant": 4.59, "static_dielectric_constant": 17.1, "mean_born_charges_e": {"Al": 2.85, "Hf": 4.69, "N": -2.83, "O": -2.39}}, "run_times": ["r²SCAN+rVV10 relaxation, perturbation theory with a field and Allen–Feldman sums in our DFT code (102 atoms): 589 s on 16 vCPUs (AMD EPYC)."]}